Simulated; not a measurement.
{"formula": "CsV3O8", "space_group": "P2_1/m", "property": "elastic stiffness", "method": {"name": "r²SCAN, from the stresses under strains of about 1% with the atoms relaxed, at 0 K", "program": "dft", "known_error": "In our tests of r²SCAN on semiconductors and insulators without moments, the bulk modulus was typically 6% from the measured one (167 crystals), and the shear modulus 4%, mostly too high (57)."}, "notes": ["The constants are the independent ones, in Voigt's notation, with x along a and y in the plane of a and b.", "The first three moduli are a polycrystal's, as Hill's means of Reuss's and Voigt's bounds, and they give the sound speeds and the Debye temperature. The hydrostatic bulk modulus is a single crystal's, in the limit of zero pressure. The minimum conductivity is Cahill's estimate of what vibrations alone would carry in the same solid fully disordered, at high temperature, and isn't the crystal's.", "An elastically stable crystal can still have unstable vibrations.", "The remaining notes are on the crystal's structure and ground state.", "In our tests on thirteen oxides of pentavalent V, the gap in r²SCAN was from 13% narrower than the measured one to 30% wider, and more often wider."], "caution": "Some of these results are doubtful; see the notes after them.", "structure": {"cell": {"a": 5.033, "b": 8.519, "c": 8.298, "beta": 96.35}, "sites": [["Cs", "2e", 0.0645, 0.25, 0.4463], ["V", "2e", 0.0816, 0.25, 0.9371], ["V", "4f", 0.4331, 0.5566, 0.1719], ["O", "2e", 0.4288, 0.25, 0.7631], ["O", "2e", 0.8938, 0.25, 0.0784], ["O", "4f", 0.1079, 0.6024, 0.2084], ["O", "4f", 0.3223, 0.0892, 0.9967], ["O", "4f", 0.4454, 0.5562, 0.685]], "relaxed_in": "r²SCAN", "starting_structure": "a calculated one from the Materials Project"}, "values": {"bulk_modulus_GPa": 31.7, "shear_modulus_GPa": 16.8, "young_modulus_GPa": 42.8, "poisson_ratio": 0.28, "elastically_stable": true, "elastic_constants_GPa": {"C11": 85.5, "C12": 33.9, "C13": 12.1, "C22": 65.3, "C23": 8.5, "C33": 51.8, "C44": 4.9, "C55": 11.6, "C66": 41.3, "C15": 5.7, "C25": 3.7, "C35": 6.0, "C46": -0.5}, "density_g_per_cm3": 3.89, "hydrostatic_bulk_modulus_GPa": 28.9, "bulk_modulus_bounds_GPa": [28.9, 34.6], "shear_modulus_bounds_GPa": [12.1, 21.4], "universal_anisotropy_index": 4.0, "bulk_over_shear_modulus": 1.89, "young_moduli_along_x_y_z_GPa": [65.9, 51.5, 47.5], "linear_compressibilities_along_x_y_z_per_TPa": [5.92, 10.8, 18.0], "longitudinal_sound_speed_km_per_s": 3.73, "transverse_sound_speed_km_per_s": 2.08, "mean_sound_speed_km_per_s": 2.31, "debye_temperature_K": 281, "minimum_lattice_thermal_conductivity_W_per_m_K": 0.73}, "ground_state": {"method": "r²SCAN", "program": "dft", "energy_above_hull_meV_per_atom": 0, "magnetic_order": "none"}, "notes_on_the_results": {"notes": ["The crystal is so anisotropic that its polycrystal's shear modulus, and what follows from that, is only a rough guide.", "The remaining notes are on the crystal's structure and ground state.", "Learned potentials relaxed some other structures of this formula and put them higher, and DFT didn't calculate them, so one may still be lower."]}, "run_times": {"this_property": ["r²SCAN relaxation in a fixed cell for the elastic constants, 5 runs (24 atoms, 60 k-points): from 21 s to 56 s (both of those: 7 steps) on 16 vCPUs, summing to 2.6 min.", "r²SCAN relaxation in a fixed cell for the elastic constants, 2 runs (24 atoms, 60 k-points): 4 s (6 steps) and 4 s (7 steps) on one H100 GPU.", "r²SCAN relaxation in a fixed cell for the elastic constants, 2 runs (24 atoms, 60 k-points): 52 s (4 steps) and 53 s (7 steps) on 4 vCPUs (Intel Xeon).", "Together these used 49 vCPU-minutes and 8 s of an H100."]}}